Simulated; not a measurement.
{"formula": "HfTi2N", "space_group": "Cmmm", "property": "Raman spectrum", "method": {"name": "harmonic modes at Γ, from force constants by perturbation theory in r²SCAN", "program": "The DFT code, with our own scripts for the modes and their symmetries", "known_error": "In our tests on 8 metals, half of 23 measured Raman lines were met within 2.1%, but three were 13 to 15% off."}, "notes": ["The lines' areas aren't calculated.", "The k-points can move a metal's low modes far: in our tests a denser mesh raised one by half in one metal, and made a large imaginary one real in another.", "The values leave out spin–orbit coupling."], "caution": "Some of these results are doubtful; see the notes after them.", "values": {"lines_allowed_by_symmetry": 3, "strongest_line_cm-1": null, "strongest_line_percent_of_area": null, "strongest_line_efficiency_1e-9_per_cm_per_sr": null, "total_efficiency_1e-9_per_cm_per_sr": null, "lines": [{"frequency_cm-1": 238, "symmetry": "B3g", "kinetic_energy_and_motion": "Ti 100%"}, {"frequency_cm-1": 264, "symmetry": "B1g", "kinetic_energy_and_motion": "Ti 100%"}, {"frequency_cm-1": 340, "symmetry": "Ag", "kinetic_energy_and_motion": "Ti 100%"}], "optical_modes_by_where_symmetry_allows_them": {"Raman": "Ag + B1g + B3g", "infrared": "2B1u + 2B2u + 2B3u"}}, "structure": {"cell": {"a": 4.6, "b": 8.459, "c": 3.047}, "sites": [["Hf", "2a", 0, 0, 0], ["Ti", "4j", 0, 0.3385, 0.5], ["N", "2b", 0.5, 0, 0]], "relaxed_in": "r²SCAN", "starting_structure": "a calculated one, made by putting other elements into a structure from the Materials Project or the Crystallography Open Database and relaxing it with the learned potential PET-OMat"}, "ground_state": {"method": "r²SCAN", "program": "dft", "energy_above_hull_meV_per_atom": 0, "magnetic_order": "none"}, "notes_on_the_results": {"notes": ["In r²SCAN the crystal has no gap, so any laser would be in resonance.", "A separate calculation of its harmonic spectrum, by frozen waves, found no imaginary mode at its own wavevectors."]}, "run_times": {"this_property": ["r²SCAN DFPT Γ-point phonons with their ground state (4 atoms, 3,456 k-points): 5.8 min on 16 vCPUs (AMD EPYC)."]}}